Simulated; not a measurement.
{"material": "amorphous SiO₂/largely crystalline HfO₂ with an oxide layer of 75% Al and 25% Sc", "family": "dipole layers between amorphous silica and largely crystalline hafnia", "design": {"dopant": "Sc", "codopant": "Al", "share": 75}, "added_cations_1e14_per_cm2": {"Al": 5.44, "Sc": 1.81}, "method": "Learned potentials made this structure. NEP89 quenched the two films, and PET-MAD relaxed them, and then, with every mass set to 25 u, melted the middle of the stack at 5000 K, held it at 3200 K for 4.5 ps, cooled it to 1400 K in 9 ps and then to 100 K, and relaxed it. r²SCAN at 500 eV (PAW, Γ point, dipole correction) then relaxed it for up to 12 steps, towards 0.12 eV/Å. Atoms tagged 0 stayed where the potentials put them, and those tagged 2 moved as one body. The undoped stacks' and crystalline oxides' values were calculated beforehand in the DFT code, with the same PAW files. A threshold shift is the vacuum step of a blank, which is the same stack with a layer of HfO₂, less this stack's.", "check_against_measurements": "This method missed its check: for six elements, differences between mean shifts were 0.32 V off, where 0.25 was allowed and predicting no change gives 0.44. That supports a large change's direction, and not its size. The other quantities are unchecked. Measured with Al alone, in other stacks: +40 mV for each 10¹⁴/cm² (Suarez-Segovia et al., IEEE Electron Device Letters), and +0.12 V for 0.56 nm of its oxide (Zheng et al., IEEE Transactions on Electron Devices, 2022). Measured with Sc alone, in other stacks: −0.05 V for a whole film of its oxide, with fixed charge taken out (Adachi et al., ECS Transactions 11(4), 157, 2007).", "limits": "There is no silicon channel, gate metal or fixed charge, and the layer was put at the interface by hand. The potentials have no explicit long-range electrostatics. PET-MAD's energies favour large dipoles more than r²SCAN's do, so it probably exaggerates differences between layers. The slab's free faces can set its gap. The melt's height is fixed by an assumed volume for each oxide, which the added thickness mostly repeats.", "note": "This is one small glass. Its step scatters from glass to glass by 0.6 to 1.2 V, depending on the layer, so only the mean of many is a prediction. A state's shares are as the DFT code divides it among the atoms, and another division would give other shares.", "zero_of_the_shifts": "The blank only adds HfO₂ to HfO₂, which should shift nothing, yet its vacuum step lies 0.26 ± 0.05 V from that of the stack with no layer, for an unknown cause. So the zero of these shifts is unsure by about that much, and those from the blank were mostly more negative than the measured ones.", "threshold_shift_of_all_cells_V": {"mean": 0.098, "standard_error": 0.076, "cells": 128, "mean_from_the_stack_with_no_layer": 0.363}, "r2SCAN": {"vacuum_step_hafnia_less_silica_eV": -2.628, "slab_gap_eV": 2.384, "highest_filled_state_shares": {"O": 0.94, "Si": 0.06, "Hf": 0.0, "Al": 0.0, "Sc": 0.0}, "lowest_empty_state_shares": {"O": 0.4, "Si": 0.0, "Hf": 0.6, "Al": 0.0, "Sc": 0.0}, "threshold_shift_V": 1.333, "largest_force_left_eV_per_angstrom": 0.391, "dopants": {"Al": {"effective_coordination_number": 3.8, "oxygen_bond_angstrom": 1.751, "share_of_its_oxygens_on_Si": 0.65, "share_of_its_oxygens_on_Hf": 0.4}, "Sc": {"effective_coordination_number": 4.82, "oxygen_bond_angstrom": 2.054, "share_of_its_oxygens_on_Si": 0.3, "share_of_its_oxygens_on_Hf": 0.8}}, "Si_O_Si_bridges": 38, "oxygens_on_one_Si": 19, "O_O_bonds": 0}, "structure_from_the_learned_potentials": {"cell_angstrom": [10.5, 10.5, 28.0], "elements": "O O Si O O O O Si O O O Si O O O Si O Si Si O O O O O O O Si O Si Si O O O Si O O Si O Si O Si O O O O Si O O Si O Si O O O O Si O O Si O O Si Si O O Si Si O Si Si O O O O Hf O O O O O O O O O Hf Hf O Hf Hf O O Hf O Hf O O O Hf O Hf Hf O O O O O O Hf Hf O O O Hf Hf O O Hf O Hf O O Hf O O O Hf O O O O Hf Hf O Hf O O O Hf O O O O Hf Hf O O Al O O Al Al O O Al O Al Sc O O Al O Sc O O", "tags": "10001001100001100100101100100110101011111001100111110011100001001111001122121112221222121112211211212121222122111212121122221221111222112111212111111111111111111111", "positions_angstrom": [[7.252, 0.615, 14.173], [10.329, 9.98, 5.331], [3.38, 1.358, 6.034], [6.757, 5.049, 8.228], [0.855, 9.175, 9.71], [6.169, 8.656, 5.53], [4.841, 9.188, 7.713], [6.55, 0.95, 12.71], [4.08, 6.238, 14.506], [3.032, 5.545, 5.105], [8.821, 7.913, 5.406], [7.364, 7.682, 6.074], [7.902, 3.769, 6.259], [7.918, 6.636, 10.049], [7.169, 0.103, 7.425], [0.332, 0.782, 6.149], [10.494, 8.426, 7.439], [4.389, 2.035, 8.944], [10.331, 9.633, 8.528], [9.469, 2.91, 8.255], [8.984, 9.83, 9.453], [4.723, 3.605, 8.855], [5.366, 6.552, 9.348], [1.248, 8.369, 12.327], [10.488, 4.592, 6.55], [1.016, 7.548, 5.14], [10.38, 3.431, 9.508], [3.54, 8.05, 5.768], [9.413, 3.357, 6.694], [4.261, 7.639, 15.245], [9.35, 3.595, 10.744], [0.295, 0.471, 7.752], [5.417, 0.838, 9.294], [10.304, 8.426, 5.809], [2.911, 8.511, 15.02], [1.853, 0.997, 5.713], [1.286, 9.567, 11.23], [7.547, 0.301, 11.552], [7.872, 0.955, 15.603], [7.138, 6.027, 12.608], [9.582, 4.166, 12.24], [9.912, 2.078, 5.827], [6.963, 6.157, 5.77], [6.015, 4.464, 10.887], [0.702, 4.754, 9.001], [3.625, 4.202, 5.872], [1.872, 6.428, 7.271], [0.344, 0.306, 11.76], [6.801, 7.337, 9.096], [8.427, 8.337, 11.746], [5.649, 4.873, 9.423], [1.162, 2.631, 10.173], [3.558, 1.579, 7.641], [3.666, 2.724, 5.182], [9.432, 0.731, 15.785], [6.061, 10.125, 8.377], [5.125, 0.212, 12.612], [4.324, 0.111, 5.567], [2.386, 6.914, 5.787], [5.187, 4.408, 6.239], [7.48, 7.823, 7.673], [8.007, 9.527, 10.699], [4.714, 9.126, 6.111], [2.556, 3.998, 7.095], [9.638, 5.802, 12.03], [8.253, 6.695, 11.669], [2.417, 2.96, 11.155], [1.165, 6.298, 14.336], [6.7, 4.818, 6.616], [1.29, 4.928, 7.507], [8.327, 3.866, 13.224], [6.621, 8.969, 9.732], [6.305, 5.75, 22.83], [1.055, 8.504, 21.07], [2.693, 8.73, 17.595], [1.047, 5.776, 20.878], [0.121, 8.549, 15.073], [1.135, 4.808, 17.288], [9.785, 9.946, 19.246], [4.559, 8.506, 21.058], [4.557, 0.531, 20.873], [6.305, 0.5, 22.826], [7.925, 4.57, 17.28], [2.802, 5.751, 22.824], [9.808, 9.624, 21.367], [8.053, 1.787, 22.463], [2.699, 9.914, 19.248], [8.054, 7.036, 22.46], [2.799, 3.342, 17.408], [2.927, 4.658, 19.087], [1.324, 7.364, 17.161], [4.555, 1.788, 22.456], [4.554, 3.254, 21.067], [1.124, 6.115, 18.767], [6.452, 7.134, 18.315], [9.805, 8.188, 22.895], [4.425, 9.95, 17.326], [8.028, 5.909, 18.775], [6.303, 8.191, 22.882], [6.058, 8.818, 17.169], [4.555, 7.041, 22.451], [9.627, 6.78, 17.972], [6.303, 2.941, 22.891], [6.345, 9.75, 19.18], [1.051, 3.252, 21.067], [9.802, 5.747, 22.83], [8.061, 8.501, 21.07], [10.322, 6.645, 15.889], [9.8, 4.37, 21.36], [9.801, 2.939, 22.888], [9.506, 1.906, 18.574], [1.062, 2.301, 17.197], [8.06, 0.495, 18.814], [2.801, 4.372, 21.36], [9.841, 4.606, 19.218], [2.808, 8.19, 22.881], [4.521, 0.867, 18.781], [9.808, 0.498, 22.839], [9.969, 3.542, 17.4], [6.434, 1.813, 18.929], [2.802, 2.94, 22.887], [2.808, 9.623, 21.356], [8.06, 0.525, 20.882], [4.556, 5.776, 20.874], [2.743, 1.91, 18.968], [1.053, 1.787, 22.459], [2.809, 0.499, 22.824], [4.251, 7.404, 16.961], [1.237, 0.626, 14.415], [6.213, 4.69, 19.242], [7.943, 4.709, 15.095], [6.305, 4.372, 21.361], [8.051, 3.247, 21.067], [1.052, 7.038, 22.459], [6.016, 4.357, 14.425], [0.34, 3.323, 12.938], [8.052, 5.775, 20.878], [0.935, 0.81, 18.725], [2.897, 7.222, 19.084], [4.732, 4.786, 17.03], [1.05, 0.529, 20.878], [2.63, 4.398, 11.806], [6.311, 9.623, 21.356], [4.569, 6.024, 18.685], [3.641, 2.07, 10.43], [3.01, 3.811, 15.244], [4.525, 4.728, 15.236], [9.898, 4.419, 15.54], [2.512, 1.919, 12.459], [0.349, 10.264, 15.562], [0.864, 1.413, 12.976], [7.552, 2.484, 16.111], [5.694, 8.384, 15.243], [6.557, 4.237, 12.539], [8.395, 6.572, 15.383], [3.738, 0.706, 11.778], [1.918, 4.567, 13.699], [6.283, 2.493, 12.498], [4.529, 2.253, 17.253], [1.476, 8.056, 13.978], [1.233, 10.121, 17.125], [6.252, 3.275, 17.624], [7.331, 10.406, 16.834], [2.839, 9.969, 11.104]]}, "structure_after_r2SCAN": {"cell_angstrom": [10.5, 10.5, 28.0], "elements": "O O Si O O O O Si O O O Si O O O Si O Si Si O O O O O O O Si O Si Si O O O Si O O Si O Si O Si O O O O Si O O Si O Si O O O O Si O O Si O O Si Si O O Si Si O Si Si O O O O Hf O O O O O O O O O Hf Hf O Hf Hf O O Hf O Hf O O O Hf O Hf Hf O O O O O O Hf Hf O O O Hf Hf O O Hf O Hf O O Hf O O O Hf O O O O Hf Hf O Hf O O O Hf O O O O Hf Hf O O Al O O Al Al O O Al O Al Sc O O Al O Sc O O", "tags": "10001001100001100100101100100110101011111001100111110011100001001111001122121112221222121112211211212121222122111212121122221221111222112111212111111111111111111111", "positions_angstrom": [[6.869, 0.814, 14.088], [10.329, 9.98, 5.331], [3.38, 1.358, 6.034], [6.757, 5.049, 8.228], [0.823, 9.13, 9.672], [6.169, 8.656, 5.53], [4.841, 9.188, 7.713], [6.275, 0.758, 12.578], [3.877, 6.386, 14.188], [3.032, 5.545, 5.105], [8.821, 7.913, 5.406], [7.364, 7.682, 6.074], [7.902, 3.769, 6.259], [7.812, 6.644, 10.098], [7.134, 0.169, 7.437], [0.332, 0.782, 6.149], [10.494, 8.426, 7.439], [4.373, 2.037, 8.936], [10.331, 9.633, 8.528], [9.469, 2.91, 8.255], [8.968, 9.902, 9.409], [4.723, 3.605, 8.855], [5.321, 6.576, 9.279], [1.207, 8.346, 12.146], [10.488, 4.592, 6.55], [1.016, 7.548, 5.14], [10.328, 3.463, 9.485], [3.54, 8.05, 5.768], [9.413, 3.357, 6.694], [4.029, 7.779, 14.953], [9.203, 3.632, 10.63], [0.295, 0.471, 7.752], [5.374, 0.834, 9.336], [10.304, 8.426, 5.809], [2.659, 8.64, 14.824], [1.853, 0.997, 5.713], [1.219, 9.614, 11.156], [7.446, 0.285, 11.533], [7.687, 0.974, 15.42], [7.19, 6.395, 12.803], [9.29, 4.106, 12.154], [9.912, 2.078, 5.827], [6.963, 6.157, 5.77], [5.933, 4.62, 10.93], [0.701, 4.76, 9.006], [3.625, 4.202, 5.872], [1.872, 6.428, 7.271], [0.213, 0.304, 11.702], [6.762, 7.369, 9.08], [8.549, 8.419, 11.664], [5.614, 4.91, 9.396], [1.032, 2.586, 10.156], [3.558, 1.579, 7.641], [3.666, 2.724, 5.182], [9.24, 0.863, 15.259], [6.034, 10.159, 8.367], [4.94, -0.099, 12.502], [4.324, 0.111, 5.567], [2.386, 6.914, 5.787], [5.187, 4.408, 6.239], [7.48, 7.823, 7.673], [8.006, 9.57, 10.638], [4.714, 9.126, 6.111], [2.556, 3.998, 7.095], [9.513, 5.744, 12.037], [8.262, 6.807, 11.665], [2.317, 2.993, 11.05], [0.898, 6.418, 14.187], [6.7, 4.818, 6.616], [1.29, 4.928, 7.507], [7.924, 3.832, 12.968], [6.616, 8.986, 9.72], [5.897, 5.892, 22.441], [0.647, 8.646, 20.681], [2.401, 8.876, 17.245], [0.639, 5.919, 20.489], [-0.135, 8.691, 14.751], [0.634, 4.969, 16.883], [9.365, 10.125, 18.877], [4.151, 8.648, 20.669], [4.15, 0.673, 20.484], [5.898, 0.642, 22.437], [7.401, 4.794, 16.8], [2.395, 5.894, 22.435], [9.4, 9.766, 20.978], [7.646, 1.929, 22.074], [2.379, 10.064, 18.885], [7.646, 7.178, 22.071], [2.346, 3.471, 17.025], [2.494, 4.797, 18.686], [1.01, 7.518, 16.85], [4.147, 1.931, 22.068], [4.146, 3.397, 20.678], [0.805, 6.247, 18.406], [6.071, 7.271, 18.078], [9.397, 8.331, 22.506], [4.144, 10.076, 16.963], [7.669, 6.03, 18.369], [5.895, 8.334, 22.493], [5.792, 8.918, 16.894], [4.147, 7.183, 22.062], [9.336, 6.959, 17.808], [5.895, 3.083, 22.502], [5.975, 9.927, 18.815], [0.643, 3.394, 20.678], [9.394, 5.889, 22.441], [7.653, 8.643, 20.681], [9.971, 6.858, 15.678], [9.392, 4.513, 20.971], [9.394, 3.081, 22.499], [9.219, 2.086, 18.322], [0.603, 2.467, 16.776], [7.674, 0.771, 18.435], [2.394, 4.514, 20.971], [9.305, 4.648, 18.788], [2.4, 8.333, 22.492], [4.12, 1.011, 18.394], [9.4, 0.641, 22.45], [9.446, 3.646, 16.96], [5.982, 1.978, 18.615], [2.395, 3.082, 22.498], [2.4, 9.766, 20.967], [7.653, 0.667, 20.493], [4.148, 5.918, 20.486], [2.318, 2.061, 18.568], [0.645, 1.93, 22.07], [2.402, 0.642, 22.435], [3.975, 7.52, 16.65], [1.218, 0.717, 14.274], [5.824, 4.792, 18.87], [7.478, 5.428, 14.592], [5.897, 4.514, 20.972], [7.644, 3.39, 20.678], [0.644, 7.18, 22.07], [5.679, 4.352, 14.141], [0.056, 3.298, 12.872], [7.644, 5.917, 20.489], [0.521, 0.962, 18.366], [2.565, 7.362, 18.74], [4.36, 4.93, 16.672], [0.643, 0.671, 20.489], [2.424, 4.476, 11.618], [5.904, 9.766, 20.967], [4.217, 6.157, 18.323], [3.544, 2.119, 10.362], [2.645, 3.97, 14.903], [4.17, 4.841, 14.904], [9.312, 4.836, 15.121], [2.412, 2.021, 12.388], [0.142, 10.37, 15.242], [0.757, 1.477, 12.853], [7.46, 2.338, 16.293], [5.448, 8.521, 14.947], [6.201, 3.847, 12.432], [8.001, 7.12, 15.443], [3.669, 0.792, 11.748], [1.55, 4.735, 13.411], [5.71, 2.223, 12.201], [4.118, 2.412, 16.883], [1.269, 8.117, 13.806], [0.884, 10.222, 16.836], [5.857, 3.433, 17.261], [7.241, 10.323, 16.553], [2.719, 10.136, 11.0]]}, "run_times": ["melt and quench of 2 cells with the learned potential PET-MAD, 64 runs (164 atoms): 2,439 to 7,395 s each on 4 vCPUs (AMD EPYC, Intel Xeon).", "r²SCAN relaxation, 128 runs (164 atoms): 96 to 941 s each on 16 vCPUs (AMD EPYC, Intel Xeon).", "HSE06 single point, 4 runs (164 atoms): 360 to 808 s each on 16 vCPUs (AMD EPYC, Intel Xeon)."]}